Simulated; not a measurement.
{"formula": "W2(PO4)3", "space_group": "P2_1/c", "property": "altermagnetism and spin splitting", "method": {"name": "r²SCAN+U (U = 3 eV on W)", "program": "dft", "known_error": "Its classing of a given order agreed with a second analysis for all 137 antiferromagnets in our tests, so it is as sure as the calculated order and structure."}, "notes": ["The values leave out spin–orbit coupling.", "The remaining notes are on the crystal's structure and ground state.", "The gap in r²SCAN+U may be too narrow, but a U on Mo or W can also open a gap in a crystal that is really a metal.", "The magnetic orders were compared without spin–orbit coupling, which is strong on W, and can change which is lowest.", "r²SCAN+U can choose the wrong magnetic order, or give one to a crystal that really has none."], "structure": {"cell": {"a": 8.554, "b": 8.767, "c": 14.642, "beta": 125.19}, "sites": [["W", "4e", 0.1285, 0.0353, 0.3793], ["W", "4e", 0.3681, 0.0379, 0.1202], ["P", "4e", 0.039, 0.7497, 0.507], ["P", "4e", 0.2495, 0.1163, 0.8537], ["P", "4e", 0.4622, 0.6145, 0.8563], ["O", "4e", 0.0218, 0.6896, 0.0989], ["O", "4e", 0.0212, 0.6315, 0.9281], ["O", "4e", 0.0776, 0.0114, 0.7797], ["O", "4e", 0.134, 0.1378, 0.0656], ["O", "4e", 0.2091, 0.2169, 0.3244], ["O", "4e", 0.2212, 0.6564, 0.5596], ["O", "4e", 0.3033, 0.6154, 0.8744], ["O", "4e", 0.3316, 0.085, 0.9757], ["O", "4e", 0.3454, 0.0704, 0.5388], ["O", "4e", 0.4064, 0.0685, 0.8361], ["O", "4e", 0.4136, 0.0028, 0.2653], ["O", "4e", 0.4799, 0.728, 0.3166]], "relaxed_in": "r²SCAN+U (U = 3 eV on W)", "starting_structure": "a calculated one from the Alexandria database"}, "values": {"is_altermagnet": false, "largest_spin_moment_within_a_sphere_μB": 0.95, "best_other_order_less_best_altermagnet_meV_per_magnetic_atom": -1.7}, "ground_state": {"method": "r²SCAN+U", "program": "dft", "energy_above_hull_meV_per_atom": 2, "magnetic_order": "antiferromagnetic"}, "notes_on_the_results": {"notes": ["In the calculated order, spins are opposed in all of the W1–W2 pairs at 4.72 Å and in all of the W1–W1 pairs at 5.16 Å. An element's sites are numbered as they come in the structure. The real crystal's pattern can be another.", "It isn't an altermagnet, since an inversion takes one spin's atoms to the other's, which makes the two spins' bands the same at every k-point. Of the orders that were searched, the best altermagnet lies 1.7 meV per W higher. That compares the best order of each sort on the structure and k-points of the search's rougher runs, and so leaves out what each gains by relaxing."]}}